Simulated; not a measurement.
{"formula": "Sr3Au2Ge2", "space_group": "C2/m", "property": "relaxed structure and formation energy", "method": {"name": "r²SCAN", "program": "dft", "known_error": "On alloys and other crystals with few anions or none in our tests, it missed measured formation enthalpies by 0.05 eV per atom and volumes by 1.5% on average. Its competing phases and elements may have used any of our builds. Put on one zero, their energies agreed within 0.13 meV per atom in nine of ten, but about one magnetic run in fifty ended in another state."}, "notes": ["A learned potential took the relaxation's first steps, and DFT finished it. No distortion of lower symmetry was looked for, except any that an order of spins or orbitals brings, so the crystal may be unstable against one.", "The values with spin–orbit coupling rest on a further run, with no atom moved. All the others leave it out.", "The hull is built from a list of measured and predicted phases of these elements, in the same method. Most of those were relaxed by a learned potential and then loosely by DFT, which in a few left the potential's cell as it was.", "In our tests the cohesive energies of 22 transition metals missed by 0.4 eV per atom on average, and a compound carries its elements' errors in proportion.", "The states at the Fermi level are averaged over about 0.1 eV.", "A label such as Sr1 counts that element's sites, in the structure's order.", "The formation energy is relative to fcc Sr (ferromagnetic in r²SCAN, unlike the real metal; the moments lower that metal by about 8 meV per Sr atom), fcc Au and diamond Ge.", "Our list of phases has no other structure of this formula, so none was compared."], "values": {"formation_energy_eV_per_atom": -0.737, "energy_above_hull_meV_per_atom": 30, "cohesive_energy_eV_per_atom": 3.59, "band_gap_eV": 0.0, "states_at_fermi_level_per_eV_per_atom": 0.43, "unenhanced_sommerfeld_coefficient_mJ_per_K2_per_mol_of_atoms": 1.01, "density_g_per_cm3": 6.82, "volume_Å3_per_atom": 27.88, "magnetic_order": "none", "formation_energy_with_spin_orbit_eV_per_atom": -0.74, "band_gap_with_spin_orbit_eV": 0.0, "states_at_fermi_level_with_spin_orbit_per_eV_per_atom": 0.42, "dimensions_of_bonding": 3, "is_polar": false, "nearest_neighbours_Å": {"Ge–Ge": 2.55, "Au–Ge": 2.64, "Sr–Au": 3.17}, "neighbours": {"Sr1": "6 Au (4 at 3.31 and 2 at 3.47 Å), 4 Ge at 3.57 Å and 2 Sr at 3.95 Å", "Sr2": "3 Au (2 at 3.17 and 1 at 3.23 Å), 5 Ge (2 at 3.27, 1 at 3.29 and 2 at 3.35 Å) and 4 Sr (1 at 3.90, 1 at 3.95 and 2 at 3.96 Å)", "Au": "1 Ge at 2.64 Å, 2 Au at 2.87 Å and 6 Sr at 3.17 to 3.47 Å", "Ge": "1 Ge at 2.55 Å, 1 Au at 2.64 Å (Ge–Ge–Au 105°) and 7 Sr at 3.27 to 3.57 Å"}, "lowest_mixture_of_other_formulas": [{"formula": "SrAu", "space_group": "P2_1/m", "share_of_atoms": 0.381, "formation_energy_eV_per_atom": -0.822, "structure_is_from": "the Materials Project"}, {"formula": "Sr3AuGe3", "space_group": "C2/m", "share_of_atoms": 0.333, "formation_energy_eV_per_atom": -0.742, "structure_is_by_analogy": true}, {"formula": "Sr2AuGe3", "space_group": "Fmmm", "share_of_atoms": 0.286, "formation_energy_eV_per_atom": -0.722, "structure_is_from": "OQMD"}], "energy_above_that_mixture_meV_per_atom": 30}, "structure": {"cell": {"a": 11.362, "b": 4.689, "c": 7.79, "beta": 109.88}, "sites": [["Sr", "2a", 0, 0, 0], ["Sr", "4i", 0.1781, 0, 0.6437], ["Au", "4i", 0.3196, 0, 0.0805], ["Ge", "4i", 0.4676, 0, 0.6417]], "relaxed_in": "r²SCAN", "before_relaxation": {"source": "a calculated one from the Alexandria database", "space_group": "C2/m", "cell": {"a": 11.441, "b": 4.74, "c": 7.832, "beta": 109.85}, "sites": [["Sr", "2a", 0, 0, 0], ["Sr", "4i", 0.1782, 0, 0.643], ["Au", "4i", 0.3197, 0, 0.0809], ["Ge", "4i", 0.4663, 0, 0.6412]]}}, "notes_on_the_results": {"notes": ["The relaxed crystal is itself among the listed phases, one from Alexandria.", "No lower state came from starting with parallel or opposed spins."]}, "run_times": {"relaxation_and_ground_state": ["The learned potential PET-MAD, first guess at the structure, which DFT may not use (7 atoms): 15 s on 4 vCPUs (AMD EPYC).", "r²SCAN single point, 7 runs (7 atoms): from 10 s (50 k-points, spin-polarised) to 30 s (192 k-points, spin-polarised, light settings) on 4 vCPUs (AMD EPYC), summing to 2.0 min.", "r²SCAN single point, 5 runs: from 9 s (7 atoms, 480 k-points) to 21 s (14 atoms, 96 k-points, spin-polarised, light settings) on 16 vCPUs (AMD EPYC), summing to 85 s.", "r²SCAN relaxation (7 atoms, 240 k-points, 5 steps): 10 s on 16 vCPUs (AMD EPYC).", "r²SCAN single point with band energies (7 atoms, 240 k-points, bands at 346 k-points): 18 s on 16 vCPUs (AMD EPYC).", "r²SCAN single point with density of states (7 atoms, 108 k-points, 864-point k-mesh for the density of states): 11 s on 16 vCPUs (AMD EPYC).", "r²SCAN+SOC single point with density of states (7 atoms, 108 k-points, 864-point k-mesh for the density of states): 35 s on 16 vCPUs (AMD EPYC).", "Together these used 51 vCPU-minutes."]}}